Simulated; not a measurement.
{"material": "amorphous SiO₂/largely crystalline HfO₂ with an oxide layer of Y", "family": "dipole layers between amorphous silica and largely crystalline hafnia", "design": {"dopant": "Y", "codopant": null, "share": 50}, "added_cations_1e14_per_cm2": {"Y": 7.26}, "method": "Learned potentials made this structure. NEP89 quenched the two films, and PET-MAD relaxed them, and then, with every mass set to 25 u, melted the middle of the stack at 5000 K, held it at 3200 K for 4.5 ps, cooled it to 1400 K in 9 ps and then to 100 K, and relaxed it. r²SCAN at 500 eV (PAW, Γ point, dipole correction) then relaxed it for up to 12 steps, towards 0.12 eV/Å. Atoms tagged 0 stayed where the potentials put them, and those tagged 2 moved as one body. The undoped stacks' and crystalline oxides' values were calculated beforehand in the DFT code, with the same PAW files. A threshold shift is the vacuum step of a blank, which is the same stack with a layer of HfO₂, less this stack's.", "check_against_measurements": "This method missed its check: for six elements, differences between mean shifts were 0.32 V off, where 0.25 was allowed and predicting no change gives 0.44. That supports a large change's direction, and not its size. The other quantities are unchecked. Measured with Y alone, in other stacks: −0.14 V for 0.1 nm of its oxide, and −0.22 V for 0.7 nm (Zheng et al., IEEE Transactions on Electron Devices, 2022).", "limits": "There is no silicon channel, gate metal or fixed charge, and the layer was put at the interface by hand. The potentials have no explicit long-range electrostatics. PET-MAD's energies favour large dipoles more than r²SCAN's do, so it probably exaggerates differences between layers. The slab's free faces can set its gap. The melt's height is fixed by an assumed volume for each oxide, which the added thickness mostly repeats.", "note": "This is one small glass. Its step scatters from glass to glass by 0.6 to 1.2 V, depending on the layer, so only the mean of many is a prediction. A state's shares are as the DFT code divides it among the atoms, and another division would give other shares.", "zero_of_the_shifts": "The blank only adds HfO₂ to HfO₂, which should shift nothing, yet its vacuum step lies 0.26 ± 0.05 V from that of the stack with no layer, for an unknown cause. So the zero of these shifts is unsure by about that much, and those from the blank were mostly more negative than the measured ones.", "threshold_shift_of_all_cells_V": {"mean": -0.468, "standard_error": 0.07, "cells": 128, "mean_from_the_stack_with_no_layer": -0.203}, "r2SCAN": {"vacuum_step_hafnia_less_silica_eV": -2.084, "slab_gap_eV": 4.229, "highest_filled_state_shares": {"O": 0.96, "Si": 0.01, "Hf": 0.02, "Y": 0.01}, "lowest_empty_state_shares": {"O": 0.45, "Si": 0.0, "Hf": 0.54, "Y": 0.0}, "threshold_shift_V": 0.307, "largest_force_left_eV_per_angstrom": 0.36, "dopants": {"Y": {"effective_coordination_number": 5.21, "oxygen_bond_angstrom": 2.252, "share_of_its_oxygens_on_Si": 0.7, "share_of_its_oxygens_on_Hf": 0.47}}, "Si_O_Si_bridges": 36, "oxygens_on_one_Si": 24, "O_O_bonds": 0}, "structure_from_the_learned_potentials": {"cell_angstrom": [10.5, 10.5, 30.0], "elements": "O O Si O Si Si Si O O O O Si O O O O O O O Si O Si O Si O Si Si O O Si O Si O O O O O Si O O Si O Si Si O O Si O O O O Si Si O O O Si O Si O O O O O O O O Si O Si Si O O O O O Hf O O Hf Hf Hf O O Hf O O O O O Hf O O Hf Hf Hf Hf O O O O O Hf O Hf O O O Hf O O O O O O O Hf Hf Hf Hf Hf O Hf Hf O O O O O O Hf O O Hf O O O Hf O O Hf O O O Y O Y O O O O O O Y Y O O Y Y O Y Y O O", "tags": "10101110010010010110101010010010010000111011101000000100111001110110001011212111111121122221121212111121122121122222111111212111111121111221111111111111111111111111", "positions_angstrom": [[3.606, 1.18, 10.099], [4.858, 1.587, 7.807], [4.892, 6.717, 9.717], [4.294, 5.002, 6.885], [9.55, 6.192, 11.399], [3.539, 1.713, 11.641], [7.532, 7.233, 15.542], [9.667, 4.363, 6.29], [8.791, 8.791, 8.433], [9.315, 3.594, 13.131], [9.619, 6.216, 7.953], [8.195, 3.984, 6.91], [4.248, 5.432, 10.546], [8.882, 0.385, 5.338], [7.023, 5.058, 6.554], [9.403, 4.773, 10.592], [2.601, 3.229, 6.074], [2.085, 2.297, 11.922], [6.676, 4.332, 10.633], [2.325, 1.642, 6.175], [10.38, 9.141, 12.193], [7.65, 1.052, 6.184], [3.376, 10.495, 15.137], [9.894, 7.629, 8.689], [4.499, 6.622, 18.568], [5.708, 5.776, 7.142], [1.197, 8.036, 6.414], [7.809, 9.8, 12.084], [0.794, 8.129, 8.011], [0.125, 5.529, 6.859], [5.214, 8.916, 13.692], [8.999, 10.402, 8.439], [2.305, 1.253, 7.778], [7.246, 2.17, 13.348], [0.942, 1.291, 5.432], [7.701, 0.554, 7.736], [5.988, 5.991, 8.73], [3.509, 1.893, 8.684], [9.568, 1.03, 12.588], [2.778, 8.511, 13.42], [5.223, 4.424, 11.41], [0.524, 9.231, 5.561], [3.802, 9.785, 13.743], [5.787, 0.268, 17.369], [5.55, 7.686, 10.78], [8.339, 3.732, 8.507], [2.058, 4.725, 14.973], [3.242, 3.494, 8.694], [4.696, 9.592, 7.25], [5.389, 7.23, 6.48], [7.774, 2.646, 6.131], [4.857, 0.524, 6.549], [4.173, 8.086, 7.158], [0.838, 1.119, 16.879], [3.883, 7.493, 8.652], [3.593, 0.827, 5.566], [8.124, 3.87, 10.093], [8.266, 6.322, 12.365], [9.329, 10.189, 11.617], [1.544, 5.079, 7.519], [6.196, 0.616, 5.651], [8.362, 2.468, 10.851], [4.625, 2.949, 11.665], [9.771, 7.333, 10.266], [0.556, 6.672, 5.793], [9.358, 0.129, 10.027], [8.01, 8.431, 14.592], [10.387, 0.167, 5.918], [2.803, 8.039, 6.297], [2.924, 4.26, 7.289], [8.571, 2.301, 12.45], [10.269, 0.291, 7.529], [5.014, 2.77, 21.371], [8.498, 0.995, 21.837], [6.109, 4.547, 22.838], [1.912, 6.414, 18.144], [1.834, 6.293, 23.815], [5.066, 6.293, 21.377], [7.605, 3.287, 15.899], [1.66, 6.367, 20.178], [6.44, 6.184, 18.461], [6.851, 2.921, 17.649], [3.092, 4.667, 20.083], [8.519, 8.008, 21.906], [9.519, 1.045, 23.592], [5.113, 1.775, 17.138], [10.047, 10.099, 19.234], [6.108, 1.046, 22.845], [8.305, 2.794, 23.939], [3.164, 8.045, 23.776], [6.997, 6.299, 22.22], [7.541, 2.764, 20.233], [8.764, 6.119, 15.622], [1.834, 9.79, 23.818], [4.112, 8.06, 21.949], [6.998, 2.796, 22.22], [1.76, 2.899, 20.038], [8.303, 6.289, 23.935], [7.43, 6.789, 20.096], [0.511, 4.749, 20.274], [1.152, 6.038, 15.311], [10.362, 2.246, 20.064], [9.521, 4.545, 23.58], [2.672, 5.105, 13.522], [3.467, 4.796, 17.95], [3.16, 1.043, 23.766], [0.083, 2.787, 22.876], [2.977, 8.157, 20.047], [6.998, 9.797, 22.223], [8.526, 4.603, 21.75], [2.633, 6.341, 21.977], [8.303, 9.791, 23.946], [0.082, 6.292, 22.879], [0.082, 9.791, 22.888], [6.107, 8.047, 22.847], [0.794, 4.54, 24.652], [4.135, 4.541, 21.957], [4.06, 1.029, 21.926], [3.446, 8.131, 17.748], [9.267, 3.973, 19.527], [10.345, 9.883, 16.992], [10.271, 4.563, 17.649], [9.52, 8.045, 23.588], [8.95, 8.242, 19.889], [3.162, 4.547, 23.764], [0.402, 7.942, 20.486], [2.511, 3.014, 18.196], [2.551, 9.755, 21.961], [2.601, 0.987, 20.117], [3.276, 4.533, 16.002], [10.394, 6.382, 16.822], [5.026, 9.812, 21.377], [0.794, 1.045, 24.662], [8.561, 1.016, 19.723], [9.542, 7.788, 18.03], [0.326, 8.414, 15.814], [5.399, 4.356, 18.021], [1.833, 2.792, 23.813], [0.793, 8.039, 24.66], [7.623, 9.709, 20.249], [1.584, 9.689, 20.043], [6.371, 6.435, 14.724], [6.96, 7.428, 17.063], [2.591, 2.839, 21.943], [4.216, 6.749, 14.082], [0.381, 6.108, 12.306], [7.412, 4.554, 13.99], [8.858, 2.376, 18.136], [3.934, 0.46, 12.598], [5.548, 5.126, 12.834], [4.558, 9.856, 17.951], [6.958, 0.816, 18.382], [1.066, 3.46, 14.797], [0.73, 7.898, 13.673], [0.96, 3.925, 12.505], [3.679, 7.433, 16.022], [7.772, 4.714, 18.411], [9.91, 2.641, 16.165], [7.531, 0.089, 14.377], [6.362, 10.182, 16.042], [6.815, 7.958, 12.444], [2.974, 0.99, 16.977], [1.867, 9.501, 18.033], [9.121, 0.47, 15.859]]}, "structure_after_r2SCAN": {"cell_angstrom": [10.5, 10.5, 30.0], "elements": "O O Si O Si Si Si O O O O Si O O O O O O O Si O Si O Si O Si Si O O Si O Si O O O O O Si O O Si O Si Si O O Si O O O O Si Si O O O Si O Si O O O O O O O O Si O Si Si O O O O O Hf O O Hf Hf Hf O O Hf O O O O O Hf O O Hf Hf Hf Hf O O O O O Hf O Hf O O O Hf O O O O O O O Hf Hf Hf Hf Hf O Hf Hf O O O O O O Hf O O Hf O O O Hf O O Hf O O O Y O Y O O O O O O Y Y O O Y Y O Y Y O O", "tags": "10101110010010010110101010010010010000111011101000000100111001110110001011212111111121122221121212111121122121122222111111212111111121111221111111111111111111111111", "positions_angstrom": [[3.622, 1.239, 10.15], [4.858, 1.587, 7.807], [4.905, 6.749, 9.715], [4.294, 5.002, 6.885], [9.539, 6.378, 11.382], [3.529, 1.874, 11.662], [7.808, 7.71, 15.288], [9.667, 4.363, 6.29], [8.791, 8.791, 8.433], [9.515, 3.799, 13.172], [9.619, 6.216, 7.953], [8.195, 3.984, 6.91], [4.27, 5.46, 10.53], [8.882, 0.385, 5.338], [7.023, 5.058, 6.554], [9.418, 4.967, 10.56], [2.601, 3.229, 6.074], [2.09, 2.531, 11.839], [6.755, 4.419, 10.722], [2.325, 1.642, 6.175], [10.403, 9.349, 12.077], [7.65, 1.052, 6.184], [3.623, 10.496, 15.476], [9.894, 7.629, 8.689], [4.77, 7.765, 18.358], [5.708, 5.776, 7.142], [1.197, 8.036, 6.414], [7.809, 10.181, 11.917], [0.794, 8.129, 8.011], [0.125, 5.529, 6.859], [5.411, 9.314, 13.697], [8.999, 10.402, 8.439], [2.305, 1.253, 7.778], [7.372, 2.508, 13.282], [0.942, 1.291, 5.432], [7.701, 0.554, 7.736], [5.988, 5.991, 8.73], [3.509, 1.893, 8.684], [9.658, 1.214, 12.606], [2.969, 8.779, 13.51], [5.256, 4.514, 11.43], [0.524, 9.231, 5.561], [3.949, 10.036, 13.91], [5.984, 1.202, 17.256], [5.526, 7.723, 10.806], [8.339, 3.732, 8.507], [2.263, 5.235, 14.763], [3.242, 3.494, 8.694], [4.696, 9.592, 7.25], [5.389, 7.23, 6.48], [7.774, 2.646, 6.131], [4.857, 0.524, 6.549], [4.173, 8.086, 7.158], [1.071, 1.887, 16.544], [3.883, 7.493, 8.652], [3.593, 0.827, 5.566], [8.183, 3.993, 10.082], [8.198, 6.569, 12.232], [9.374, 10.436, 11.554], [1.544, 5.079, 7.519], [6.196, 0.616, 5.651], [8.566, 2.642, 10.858], [4.68, 3.037, 11.67], [9.856, 7.479, 10.267], [0.556, 6.672, 5.793], [9.418, 0.282, 9.96], [8.214, 8.901, 14.296], [10.387, 0.167, 5.918], [2.803, 8.039, 6.297], [2.924, 4.26, 7.289], [8.747, 2.54, 12.455], [10.269, 0.291, 7.529], [5.313, 3.86, 21.094], [8.811, 2.052, 21.576], [6.407, 5.634, 22.568], [2.13, 7.501, 17.893], [2.132, 7.38, 23.545], [5.379, 7.373, 21.088], [7.776, 4.038, 15.721], [1.993, 7.393, 19.919], [6.645, 7.143, 18.298], [7.052, 3.889, 17.503], [3.408, 5.75, 19.753], [8.808, 9.092, 21.655], [9.818, 2.132, 23.323], [5.312, 2.678, 16.897], [10.336, 11.084, 18.986], [6.406, 2.134, 22.576], [8.604, 3.882, 23.67], [3.462, 9.132, 23.507], [7.295, 7.386, 21.95], [7.8, 3.753, 19.987], [9.136, 6.775, 15.446], [2.133, 10.878, 23.549], [4.409, 9.143, 21.662], [7.296, 3.883, 21.951], [2.04, 4.019, 19.72], [8.602, 7.376, 23.666], [7.772, 7.794, 19.86], [0.816, 5.802, 20.15], [1.43, 6.54, 15.257], [10.646, 3.294, 19.807], [9.819, 5.632, 23.31], [2.712, 5.61, 13.248], [3.729, 5.99, 17.46], [3.458, 2.13, 23.496], [0.381, 3.874, 22.607], [3.262, 9.204, 19.837], [7.296, 10.884, 21.954], [8.81, 5.649, 21.491], [2.963, 7.397, 21.728], [8.601, 10.878, 23.676], [0.38, 7.379, 22.61], [0.38, 10.878, 22.618], [6.405, 9.134, 22.577], [1.093, 5.627, 24.383], [4.42, 5.63, 21.668], [4.371, 2.124, 21.672], [3.713, 9.172, 17.27], [9.54, 5.009, 19.356], [10.65, 10.598, 16.739], [10.556, 5.568, 17.68], [9.818, 9.132, 23.319], [9.254, 9.272, 19.647], [3.46, 5.634, 23.495], [0.689, 8.957, 20.25], [2.703, 4.134, 17.851], [2.852, 10.911, 21.689], [2.835, 2.051, 19.644], [3.644, 5.12, 15.582], [10.691, 7.234, 16.687], [5.322, 10.904, 21.125], [1.092, 2.132, 24.392], [8.885, 2.034, 19.448], [9.796, 8.761, 17.776], [0.658, 9.104, 15.561], [5.598, 5.392, 17.714], [2.132, 3.879, 23.543], [1.091, 9.126, 24.39], [7.915, 10.744, 19.996], [1.876, 10.695, 19.796], [6.642, 6.856, 14.513], [7.23, 8.124, 16.748], [2.888, 3.878, 21.651], [4.416, 6.983, 14.0], [0.307, 6.338, 12.353], [7.482, 4.904, 13.748], [9.106, 3.359, 17.88], [3.829, 0.791, 12.853], [5.52, 5.239, 12.852], [4.761, 10.864, 17.938], [7.184, 1.827, 18.184], [1.295, 3.964, 14.65], [0.884, 8.194, 13.524], [1.099, 4.251, 12.39], [3.994, 7.64, 16.019], [7.968, 5.649, 18.24], [9.998, 3.236, 15.836], [7.617, 0.488, 14.302], [6.49, 10.876, 16.019], [6.892, 8.346, 12.314], [3.148, 1.992, 17.066], [2.102, 10.393, 17.805], [9.27, 1.089, 15.705]]}, "run_times": ["melt and quench of 2 cells with the learned potential PET-MAD, 64 runs (164 atoms): 2,638 to 8,267 s each on 4 vCPUs (AMD EPYC, Intel Xeon).", "r²SCAN relaxation, 128 runs (164 atoms): 107 to 719 s each on 16 vCPUs (AMD EPYC, Intel Xeon).", "HSE06 single point, 4 runs (164 atoms): 399 to 619 s each on 16 vCPUs (AMD EPYC, Intel Xeon)."]}